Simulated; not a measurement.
{"material": "Fm-3m BaF₂(111) on I4/mmm WSi₂(110)", "what": "A dielectric film's permittivity, and the inverse capacitance of its ideal interface, calculated in r²SCAN+rVV10", "check_against_measurements": "The interface capacitance from this method failed its check against measurements, so it is only an ideal, abrupt interface's and shouldn't be taken for a real device's. On six measured capacitors it did worse than guessing, being about 60 m²/F too low for two of amorphous Al₂O₃, for which sapphire stood in, and from 7 too low to 9 too high for the others. The permittivities were far better than guessing, but also missed the bars that were set beforehand: the static one through a few crystals with soft modes, and the electronic one narrowly.", "cell": {"method": "Both lattices are from r²SCAN+rVV10 in VASP, and the electrode is strained to fit the film. This is the pair's smallest fit, whose faces needn't be those that would grow. The learned potential PET-MAD, with D3's dispersion, relaxed 32 placings and chose the endings and how the two lie. r²SCAN+rVV10 in our DFT code then relaxed the stack to 0.01 eV/Å, within any symmetry that it nearly had, and with the electrode's last 3 Å held where that potential left it. The DFT runs have no spin. It wasn't searched for unstable modes, and nothing tests whether the two would react.", "film": {"bulk_lattice_lengths_A": [6.155, 6.155, 6.155], "atoms": 18, "thickness_between_outer_atoms_A": 19.5, "plane_at_the_interface_before_relaxing": "1 F"}, "electrode": {"bulk_lattice_lengths_A": [3.204, 3.204, 7.795], "atoms": 15, "thickness_between_outer_atoms_A": 9.3, "plane_at_the_interface_before_relaxing": "1 W and 2 Si", "strain_in_the_plane": "−3.3% and −3.9%"}, "shortest_distance_across": "2.34 Å, from the electrode's W to the film's F"}, "definitions": "The permittivity is along the film's normal. For a film of thickness t, 1/C per area is t/(ε ε₀) plus this one interface's inverse capacitance, and a capacitor's other interface adds its own. t counts from where the film would begin if all its atoms had the density of its middle, and each Å by which that plane is moved into the film adds 11.29/ε m²/F. A negative value only means that the film acts thinner than t. The added oxide thickness is the same quantity in Å of SiO₂. The electrode's imperfect screening is included. A small part of that, the Fermi level's rise within its bands, was worked out from its levels outside the program. Here t counts from 1.38 Å above the electrode's highest atom. Our DFT code's own output counts t from the input's dielectric_boundary, midway between the two sides, and lacks that small part, so it prints another value.", "with_relaxed_ions": {"method": "r²SCAN+rVV10, on 7×7 k-points with 0.15 eV of Gaussian smearing. A charged sheet over the film draws in 3×10¹² electrons per cm², and the values come from a straight line through the potential's change in the film. The ions relax in its field, at 0 K, with the film free along its normal and in shear but clamped in its plane. Constant forces cancel those that the first relaxation left.", "program": "Our DFT code (PAW, 500 eV)", "known_error": "The permittivity was a median of 4% from measurements at room temperature, on 39 crystals, but four of the five measured above 30 came out 18 to 110% too high. The inverse capacitance failed its check, and in trials on about 40 stacks a thicker film, a tighter relaxation or an electrode's finer k-mesh moved it by up to 0.8 m²/F, but for one that then fell into another structure.", "errors_from_the_lines_bend_and_any_leak_alone": {"permittivity": 0.02, "inverse_capacitance_m2_per_F": 0.04}, "static_permittivity": 7.39, "inverse_interface_capacitance_m2_per_F": 0.2, "added_oxide_thickness_A": 0.1}, "with_frozen_ions": {"method": "r²SCAN+rVV10, on 7×7 k-points with 0.15 eV of Gaussian smearing. A charged sheet over the film draws in 3×10¹² electrons per cm², and the values come from a straight line through the potential's change in the film. The ions are frozen.", "program": "Our DFT code (PAW, 500 eV)", "known_error": "The permittivity was 5% too high on average, against 36 measured crystals. This inverse capacitance wasn't compared with measurements. A k-mesh twice as fine moved it by up to 0.3 m²/F on ten electrodes. VASP repeated it within 0.5 on five of the six stacks that had a value in both codes.", "errors_from_the_lines_bend_and_any_leak_alone": {"permittivity": 0.002, "inverse_capacitance_m2_per_F": 0.05}, "electronic_permittivity": 2.3, "inverse_interface_capacitance_m2_per_F": -0.7, "added_oxide_thickness_A": -0.2}, "bulk_crystal": {"method": "The dielectric response of the film's bulk crystal in r²SCAN+rVV10, along the film's normal, at 0 K and in a fixed cell", "program": "our DFT code", "known_error": "Against measurements, the electronic value was 5% too high on average (41 crystals). The static one was a median of 5% off (43), but up to 60% too high where a mode is soft, and over three times too high in rutile.", "pressure_at_this_lattice_GPa": 0.2, "static_permittivity": 7.33, "electronic_permittivity": 2.3}, "structure": {"about": "As relaxed above. The first 18 atoms are the film's.", "cell_in_the_plane_A": [[4.352, 0.0], [-2.176, 3.769]], "symbols": "F Ba F F Ba F F Ba F F Ba F F Ba F F Ba F W Si Si W Si Si W Si Si W Si Si W Si Si", "positions_A": "2.19 3.78 37.05; 2.19 1.26 36.25; 0.01 2.52 35.34; 2.19 1.26 33.62; 0.01 2.52 32.70; 0.02 0.01 31.81; 0.02 2.52 30.03; 0.02 0.01 29.14; 2.19 1.26 28.25; 0.02 0.01 26.47; 2.20 1.27 25.58; 0.02 2.52 24.69; 2.20 1.27 22.91; 0.02 2.52 22.02; 2.20 3.78 21.12; 0.03 2.53 19.36; 2.21 3.79 18.46; 2.21 1.27 17.59; 2.13 1.23 6.20; -0.03 2.49 6.00; 2.11 3.73 6.00; 1.04 3.11 8.43; 1.03 0.59 8.36; 3.22 1.86 8.36; 2.13 1.23 10.71; -0.05 2.48 10.67; 2.13 3.74 10.68; 1.04 3.11 12.98; 1.05 0.60 12.97; 3.21 1.85 13.00; 2.13 1.23 15.25; -0.02 2.50 15.30; 2.13 3.74 15.19"}, "run_times": ["structure search with the learned potential PET-MAD and D3 (33 atoms): 99 s on 16 vCPUs (AMD EPYC).", "r²SCAN+rVV10 relaxation of the stack in our DFT code (33 atoms): 48 s on 16 vCPUs (AMD EPYC).", "r²SCAN+rVV10 gating of the stack with frozen ions in our DFT code (33 atoms): 98 s on 16 vCPUs (AMD EPYC).", "r²SCAN+rVV10 gating of the stack with relaxed ions in our DFT code (33 atoms): 370 s on 16 vCPUs (AMD EPYC).", "r²SCAN+rVV10 dielectric response of the bulk crystal in our DFT code (3 atoms): 16 s on 16 vCPUs (AMD EPYC)."]}